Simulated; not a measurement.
{"formula": "Ca4BiO(PO4)3", "space_group": "P2_1/m", "property": "band gap under pressure", "method": {"name": "r²SCAN, from cells of slightly less and more volume with the shape and atoms relaxed, at 0 K", "program": "dft", "known_error": "In our tests of r²SCAN on nine mostly stiff crystals without moments, the gap's dE/d ln V was on average 1.0 eV from the measured one and its dE/dP 7 meV per GPa, though a soft crystal's error per GPa can be many times that."}, "notes": ["The slopes leave out spin–orbit coupling, which can change them.", "The remaining notes are on the crystal's structure and ground state.", "With spin–orbit coupling a gap in r²SCAN is usually too narrow, so it needn't be nearer the real one than the gap without."], "caution": "Some of these results are doubtful; see the notes after them.", "values": {"gap_slope_with_pressure_meV_per_GPa": 6.9, "gap_slope_with_log_volume_eV": -0.61, "least_direct_gap_slope_with_log_volume_eV": -1.75, "hydrostatic_bulk_modulus_GPa": 89.1}, "structure": {"cell": {"a": 9.425, "b": 6.919, "c": 9.451, "beta": 119.77}, "sites": [["Ca", "2e", 0.0004, 0.25, 0.2648], ["Ca", "2e", 0.7553, 0.25, 0.503], ["Ca", "4f", 0.3374, 0.5022, 0.1692], ["Bi", "2e", 0.2165, 0.25, 0.7171], ["P", "2e", 0.0293, 0.25, 0.9032], ["P", "2e", 0.3732, 0.25, 0.4671], ["P", "2e", 0.5987, 0.25, 0.1303], ["O", "2e", 0.122, 0.25, 0.0903], ["O", "2e", 0.4102, 0.25, 0.0406], ["O", "2e", 0.4642, 0.25, 0.3691], ["O", "2e", 0.4966, 0.25, 0.6507], ["O", "2e", 0.6673, 0.25, 0.0132], ["O", "2e", 0.8442, 0.25, 0.8318], ["O", "2e", 0.9963, 0.25, 0.5033], ["O", "4f", 0.0856, 0.0719, 0.843], ["O", "4f", 0.2616, 0.0706, 0.4164], ["O", "4f", 0.3426, 0.5718, 0.7563]], "relaxed_in": "r²SCAN", "starting_structure": "a guess, made by putting other elements into another crystal's structure, and relaxing or resizing it with learned potentials"}, "ground_state": {"method": "r²SCAN", "program": "dft", "energy_above_hull_meV_per_atom": 1, "band_gap_eV": 4.52, "band_gap_with_spin_orbit_eV": 3.91, "magnetic_order": "none"}, "notes_on_the_results": {"notes": ["With 2% less and more volume (steps of 0.02 in ln V), and the shape and atoms relaxed, the pressure changes by +1.89 and −1.67 GPa, which is a bulk modulus of 89.1 GPa. Each 1% of volume changes a by 0.35%, b by 0.23% and c by 0.38%, and the angles too.", "The r²SCAN gap changes by +13 meV when squeezed and by −11 meV when stretched, so dE/d ln V is −0.61 eV and dE/dP is 6.9 meV per GPa.", "The least direct gap changes by +39 meV when squeezed and by −31 meV when stretched, so its dE/d ln V is −1.75 eV and its dE/dP is 19.6 meV per GPa.", "Its elastic constants didn't settle whether the structure is mechanically stable, and these results are for it with its symmetry kept.", "A slope of under 1 eV in the volume is within the method's error, so even its sign is unsure.", "The remaining notes are on the crystal's structure and ground state.", "The ground state's band edges weren't searched for again with spin–orbit coupling, so its gap with that may be too wide.", "Without spin–orbit coupling, a wide gap in r²SCAN of an oxide of Bi is typically within about 10% of the measured edge of absorption."]}, "run_times": {"this_property": ["r²SCAN relaxation in a fixed cell, 7 runs (42 atoms, 80 k-points): from 58 s (4 steps) to 3.7 min (7 steps) on 16 vCPUs, summing to 15 min.", "r²SCAN single point with band energies, 3 runs (42 atoms, 24 k-points): from 26 s (bands at 42 k-points) to 78 s (bands at 72 k-points) on 16 vCPUs (Intel Xeon), summing to 2.4 min.", "Together these used 4.7 vCPU-hours."]}}